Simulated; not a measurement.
{"material": "amorphous Hf₀.₆Sc₀.₄O₁.₈ on Ge", "family": "amorphous insulators on silicon, germanium and other cubic channels", "design": {"channel": "Ge", "host": "Hf", "guest": "Sc", "share": 0.4, "nitrogen": 0}, "what": "one periodic stack of amorphous Hf₀.₆Sc₀.₄O₁.₈ and Ge(001), with two interfaces", "formula": "Hf27Sc18Ge88O97", "method": "A stack is periodic, with two abrupt interfaces on Ge(001), and has no native oxide, interlayer, hydrogen or fixed charge. The insulator has just enough extra anions to take the electrons of the faces' cut bonds. The insulator was melted and quenched between the faces by the learned potential PET-MAD, with every mass set to 25 u, under restraints that keep the channel whole, its back bonds free of anions, the anions apart and the film unpolarised. Then r²SCAN relaxed it for up to about eight steps at one k-point, with the channel's inner planes held, and lined up the two sides by the potentials at their atoms. The insulator's edges are medians over 6 cells of the glass alone, which PET-MAD quenched and r²SCAN relaxed. They are from PBE0 with 1/ε∞ of exact exchange, in one snapshot of PET-MAD's zero-point and 300 K vibrations. The channel's edges are HSE06's at r²SCAN's lattice, with the valence edge raised as spin–orbit coupling raises r²SCAN's. The code is our DFT code, but for the channel's lattice and spin–orbit shift and the glass's ε∞, which are VASP's.", "check_against_measurements": {"summary": "This method failed its check, against internal photoemission from one group on 12 channels and photoemission from seven groups on silicon. Between channels, a change in the insulator's conduction edge over the channel's valence edge was 0.68 eV off (root mean square), where 0.5 was allowed and predicting no change gives 0.70. A change of insulator was 0.69 eV off for electrons, against 0.64, and 0.87 for holes, against 0.92. Without silica, both were about twice as far off as predicting no change. Against internal photoemission, the conduction edges of insulators other than silica lay 0.5 eV too low on silicon, on average, and 0.5 eV too high on germanium. Barriers for holes were 0.7 eV too high on average, and Al₂O₃'s and HfO₂'s on silicon 0.9 to 2.3 eV too high. Nine of the alloy channels weren't compared, SiGe among them. The channel's gap, which the barrier for electrons subtracts, is unchecked, as are the density, the permittivity and the bonds.", "properties": {}}, "caveats": ["The potential feels no long-range field, and it sets where the ions near the interface end up, and so the interface's dipole. Melting eight pairs again in r²SCAN moved their mean barriers by up to 0.7 eV, and the standard errors leave that out.", "A stack has a gap if r²SCAN gives it over 0.3 eV at its one k-point. The others are averaged in, and the mean is unsound if they are the majority.", "By our own rule, a cell is partly crystallised if its cations' strongest Bragg peak is over half a perfect crystal's. Glassy ones have 0.15 to 0.4 of it, and some lie between.", "The hybrid's gaps of these glasses can miss those of real films by about 2 eV either way. Silica's is 9.9 eV against a measured 8.9 (Afanas'ev and Stesmans, 2000)."], "against_photoemission": "This very pair wasn't compared. In the check's HfO₂ on Ge, the insulator's conduction edge over the channel's valence edge is 0.52 eV above one group's measured value, and the barrier for holes is within 0.1 eV of what follows from that group's gap of the insulator. This design may miss by another amount.", "this_stack": {"electron_barrier_ev": 2.785, "hole_barrier_ev": 2.67, "r2scan_gap_at_one_k_point_ev": 0.804}, "mean_of_all_stacks": {"electron_barrier_ev": 2.733, "hole_barrier_ev": 2.723, "percent_with_a_gap": 90.0}, "partly_crystallised": false, "strongest_bragg_peak_of_the_cations": 0.242, "mean_atom_of_the_channel_faces": {"bonds_to_insulator_anions": 2.0, "bonds_to_insulator_cations": 0.0, "bonds_along_the_face": 0.0, "share_with_under_four_bonds": 0.0}, "largest_force_left_ev_angstrom": 0.056, "quench_ps": 13.8, "structure_from_learned_potential": {"lattice_angstrom": [[11.361, 0.0, 0.0], [0.0, 11.361, 0.0], [0.0, 0.0, 30.898]], "sites_fractional": [["Ge", 0.982, 0.9718, 0.4578], ["Ge", 0.2931, 0.277, 0.4607], ["Ge", 0.9886, 0.477, 0.4583], ["Ge", 0.2631, 0.776, 0.4639], ["Ge", 0.4913, 0.9668, 0.4614], ["Ge", 0.7578, 0.2779, 0.4585], ["Ge", 0.5009, 0.4809, 0.4696], ["Ge", 0.7647, 0.7687, 0.4659], ["Ge", 0.1375, 0.3731, 0.4143], ["Ge", 0.3871, 0.1213, 0.4174], ["Ge", 0.1281, 0.8733, 0.4125], ["Ge", 0.3775, 0.6244, 0.4223], ["Ge", 0.6234, 0.3852, 0.4123], ["Ge", 0.8741, 0.127, 0.4168], ["Ge", 0.6298, 0.8664, 0.4135], ["Ge", 0.8759, 0.6276, 0.4181], ["Ge", 0.0035, 0.2488, 0.3697], ["Ge", 0.253, 0.0051, 0.3694], ["Ge", 0.0001, 0.7477, 0.3689], ["Ge", 0.2546, 0.5059, 0.3699], ["Ge", 0.502, 0.2492, 0.3688], ["Ge", 0.7491, 0.0023, 0.3693], ["Ge", 0.4995, 0.7438, 0.3701], ["Ge", 0.7536, 0.5072, 0.3687], ["Ge", 0.125, 0.125, 0.3217], ["Ge", 0.375, 0.375, 0.3217], ["Ge", 0.125, 0.625, 0.3217], ["Ge", 0.375, 0.875, 0.3217], ["Ge", 0.625, 0.125, 0.3217], ["Ge", 0.875, 0.375, 0.3217], ["Ge", 0.625, 0.625, 0.3217], ["Ge", 0.875, 0.875, 0.3217], ["Ge", 0.0, 0.0, 0.2758], ["Ge", 0.25, 0.25, 0.2758], ["Ge", 0.0, 0.5, 0.2758], ["Ge", 0.25, 0.75, 0.2758], ["Ge", 0.5, 0.0, 0.2758], ["Ge", 0.75, 0.25, 0.2758], ["Ge", 0.5, 0.5, 0.2758], ["Ge", 0.75, 0.75, 0.2758], ["Ge", 0.125, 0.375, 0.2298], ["Ge", 0.375, 0.125, 0.2298], ["Ge", 0.125, 0.875, 0.2298], ["Ge", 0.375, 0.625, 0.2298], ["Ge", 0.625, 0.375, 0.2298], ["Ge", 0.875, 0.125, 0.2298], ["Ge", 0.625, 0.875, 0.2298], ["Ge", 0.875, 0.625, 0.2298], ["Ge", 0.0, 0.25, 0.1838], ["Ge", 0.25, 0.0, 0.1838], ["Ge", 0.0, 0.75, 0.1838], ["Ge", 0.25, 0.5, 0.1838], ["Ge", 0.5, 0.25, 0.1838], ["Ge", 0.75, 0.0, 0.1838], ["Ge", 0.5, 0.75, 0.1838], ["Ge", 0.75, 0.5, 0.1838], ["Ge", 0.125, 0.125, 0.1379], ["Ge", 0.375, 0.375, 0.1379], ["Ge", 0.125, 0.625, 0.1379], ["Ge", 0.375, 0.875, 0.1379], ["Ge", 0.625, 0.125, 0.1379], ["Ge", 0.875, 0.375, 0.1379], ["Ge", 0.625, 0.625, 0.1379], ["Ge", 0.875, 0.875, 0.1379], ["Ge", 0.0045, 0.9977, 0.0927], ["Ge", 0.2512, 0.2501, 0.0911], ["Ge", 0.0047, 0.4953, 0.0925], ["Ge", 0.2533, 0.7473, 0.0891], ["Ge", 0.4959, 0.008, 0.0899], ["Ge", 0.7463, 0.2504, 0.0888], ["Ge", 0.4989, 0.5015, 0.0862], ["Ge", 0.7466, 0.7542, 0.0948], ["Ge", 0.1252, 0.3709, 0.0443], ["Ge", 0.374, 0.1344, 0.041], ["Ge", 0.1298, 0.8766, 0.0455], ["Ge", 0.3721, 0.631, 0.0362], ["Ge", 0.627, 0.3745, 0.0378], ["Ge", 0.8806, 0.1224, 0.0478], ["Ge", 0.6281, 0.8824, 0.0483], ["Ge", 0.8805, 0.6313, 0.0546], ["Ge", 0.0193, 0.2214, 1.0], ["Ge", 0.2355, 0.0144, 0.9978], ["Ge", 0.9834, 0.7631, 0.0053], ["Ge", 0.2424, 0.4882, 0.9928], ["Ge", 0.471, 0.2805, 0.9888], ["Ge", 0.7804, 0.9758, 0.0031], ["Ge", 0.5358, 0.7482, 0.9968], ["Ge", 0.7593, 0.5252, 0.004], ["Sc", 0.4807, 0.955, 0.8135], ["Sc", 0.9176, 0.6575, 0.6176], ["O", 0.1792, 0.6948, 0.7819], ["O", 0.6336, 0.5716, 0.8149], ["Hf", 0.0647, 0.2828, 0.8879], ["Sc", 0.1557, 0.743, 0.5719], ["O", 0.0501, 0.8844, 0.8458], ["O", 0.6129, 0.6181, 0.736], ["O", 0.3862, 0.3059, 0.7766], ["Hf", 0.0167, 0.3071, 0.6495], ["O", 0.7477, 0.8472, 0.89], ["O", 0.5752, 0.9916, 0.5075], ["O", 0.1763, 0.214, 0.7516], ["O", 0.7481, 0.7942, 0.7182], ["O", 0.2932, 0.9844, 0.9472], ["O", 0.3749, 0.8756, 0.4821], ["Sc", 0.6276, 0.9566, 0.91], ["Hf", 0.8867, 0.9836, 0.6233], ["O", 0.6928, 0.7453, 0.5159], ["O", 0.6435, 0.5763, 0.8962], ["O", 0.554, 0.7276, 0.5816], ["O", 0.7099, 0.9923, 0.6487], ["O", 0.4114, 0.8079, 0.6759], ["Hf", 0.5518, 0.2177, 0.8708], ["Hf", 0.017, 0.5706, 0.914], ["O", 0.7579, 0.3579, 0.5653], ["Hf", 0.7244, 0.9691, 0.7128], ["Sc", 0.7883, 0.3617, 0.7386], ["O", 0.7156, 0.1366, 0.7433], ["O", 0.9589, 0.8241, 0.6104], ["O", 0.3672, 0.3974, 0.9744], ["O", 0.1171, 0.99, 0.7738], ["O", 0.2127, 0.229, 0.5043], ["Sc", 0.0523, 0.5597, 0.7264], ["Sc", 0.7561, 0.3159, 0.6357], ["O", 0.8388, 0.5446, 0.9559], ["O", 0.2046, 0.6264, 0.692], ["O", 0.4789, 0.238, 0.9335], ["O", 0.1226, 0.1678, 0.6663], ["O", 0.9508, 0.4233, 0.8852], ["O", 0.5973, 0.3549, 0.7418], ["Sc", 0.6415, 0.893, 0.5523], ["Hf", 0.2116, 0.5317, 0.6361], ["Sc", 0.265, 0.3677, 0.7318], ["Sc", 0.8093, 0.1874, 0.9161], ["O", 0.5748, 0.1495, 0.8062], ["O", 0.3621, 0.0721, 0.6505], ["O", 0.9595, 0.2515, 0.9482], ["O", 0.6798, 0.2283, 0.5054], ["Hf", 0.6628, 0.5921, 0.575], ["O", 0.0801, 0.6007, 0.5983], ["O", 0.1909, 0.7367, 0.5111], ["Hf", 0.8823, 0.8137, 0.8496], ["Sc", 0.7382, 0.6911, 0.928], ["O", 0.7906, 0.9906, 0.5667], ["O", 0.8614, 0.8493, 0.9815], ["O", 0.3902, 0.5963, 0.7997], ["Sc", 0.8046, 0.1664, 0.5559], ["O", 0.4098, 0.4984, 0.7207], ["O", 0.1676, 0.4763, 0.9427], ["O", 0.3516, 0.8431, 0.7612], ["O", 0.1128, 0.4222, 0.6879], ["Sc", 0.3151, 0.3704, 0.9039], ["O", 0.3651, 0.4365, 0.638], ["O", 0.8866, 0.6739, 0.89], ["O", 0.0517, 0.6834, 0.965], ["O", 0.5114, 0.9469, 0.5965], ["O", 0.5906, 0.443, 0.608], ["Hf", 0.2855, 0.1709, 0.8008], ["Hf", 0.5785, 0.3197, 0.5556], ["O", 0.9665, 0.2521, 0.5433], ["O", 0.5691, 0.811, 0.9453], ["O", 0.2378, 0.1414, 0.5864], ["O", 0.9411, 0.1404, 0.7733], ["Hf", 0.5311, 0.1891, 0.7396], ["O", 0.816, 0.7329, 0.8011], ["O", 0.4896, 0.0308, 0.8798], ["Hf", 0.5194, 0.4108, 0.6759], ["O", 0.1019, 0.0931, 0.9889], ["O", 0.738, 0.6443, 0.6331], ["O", 0.7777, 0.3212, 0.8084], ["O", 0.3948, 0.2727, 0.6916], ["O", 0.7298, 0.0524, 0.9557], ["O", 0.0549, 0.0204, 0.5041], ["O", 0.5402, 0.0328, 0.699], ["Hf", 0.7695, 0.6169, 0.6987], ["O", 0.2088, 0.2326, 0.9224], ["O", 0.8702, 0.5141, 0.7433], ["O", 0.533, 0.7894, 0.8319], ["Hf", 0.3678, 0.9548, 0.7095], ["Sc", 0.3048, 0.0841, 0.8946], ["Hf", 0.4131, 0.7971, 0.6125], ["Hf", 0.7186, 0.4454, 0.8565], ["O", 0.7004, 0.3168, 0.9016], ["O", 0.8771, 0.8725, 0.48], ["O", 0.1738, 0.475, 0.7703], ["O", 0.7081, 0.4488, 0.6817], ["O", 0.2545, 0.8776, 0.5972], ["O", 0.1182, 0.6315, 0.8675], ["O", 0.1477, 0.1517, 0.8467], ["O", 0.0432, 0.0366, 0.5952], ["Sc", 0.321, 0.6662, 0.74], ["Hf", 0.6545, 0.7436, 0.7798], ["O", 0.6186, 0.9205, 0.7694], ["O", 0.9435, 0.6413, 0.6814], ["O", 0.3595, 0.5331, 0.8785], ["O", 0.5567, 0.3819, 0.8426], ["O", 0.192, 0.9673, 0.6947], ["Sc", 0.512, 0.4736, 0.7779], ["Hf", 0.0559, 0.0883, 0.7237], ["O", 0.845, 0.9801, 0.8217], ["O", 0.1649, 0.3588, 0.6108], ["O", 0.6522, 0.6398, 0.9893], ["O", 0.8898, 0.2909, 0.6935], ["Hf", 0.1047, 0.1465, 0.5427], ["Hf", 0.765, 0.141, 0.807], ["Sc", 0.5019, 0.6249, 0.8577], ["O", 0.5763, 0.489, 0.522], ["O", 0.9278, 0.1703, 0.8669], ["Hf", 0.0123, 0.0506, 0.8242], ["O", 0.1842, 0.3889, 0.8571], ["O", 0.6565, 0.1838, 0.5912], ["O", 0.8767, 0.1808, 0.6194], ["O", 0.3941, 0.0737, 0.7607], ["Hf", 0.5486, 0.0905, 0.6329], ["O", 0.4134, 0.3562, 0.4885], ["O", 0.6046, 0.2444, 0.6694], ["Hf", 0.2261, 0.5474, 0.8289], ["Sc", 0.2005, 0.8575, 0.8035], ["O", 0.7008, 0.1062, 0.8721], ["O", 0.3011, 0.6589, 0.601], ["Hf", 0.3109, 0.2608, 0.6291], ["O", 0.8347, 0.5884, 0.5589], ["Hf", 0.9194, 0.4326, 0.5514], ["O", 0.3054, 0.9907, 0.8334], ["O", 0.9189, 0.4255, 0.6173], ["O", 0.8611, 0.3887, 0.4801], ["Hf", 0.1923, 0.016, 0.6299], ["O", 0.3714, 0.2272, 0.8588], ["O", 0.9122, 0.0034, 0.693], ["O", 0.0401, 0.5025, 0.5107], ["O", 0.4523, 0.2402, 0.5927]]}, "structure_after_r2scan": {"lattice_angstrom": [[11.361, 0.0, 0.0], [0.0, 11.361, 0.0], [0.0, 0.0, 30.898]], "sites_fractional": [["Ge", 0.9821, 0.9712, 0.4571], ["Ge", 0.2852, 0.2734, 0.4601], ["Ge", 0.9885, 0.476, 0.4574], ["Ge", 0.2666, 0.776, 0.4591], ["Ge", 0.4915, 0.9679, 0.4581], ["Ge", 0.757, 0.2784, 0.4567], ["Ge", 0.4957, 0.4788, 0.4654], ["Ge", 0.7632, 0.769, 0.4634], ["Ge", 0.136, 0.3733, 0.4136], ["Ge", 0.3845, 0.1223, 0.4171], ["Ge", 0.1267, 0.8745, 0.411], ["Ge", 0.3772, 0.6244, 0.4197], ["Ge", 0.6233, 0.3837, 0.4107], ["Ge", 0.8744, 0.1263, 0.4173], ["Ge", 0.6289, 0.8667, 0.4115], ["Ge", 0.8762, 0.6262, 0.4179], ["Ge", 0.0024, 0.2477, 0.3691], ["Ge", 0.2529, 0.0052, 0.3683], ["Ge", 0.9991, 0.7471, 0.368], ["Ge", 0.2535, 0.5044, 0.3685], ["Ge", 0.5003, 0.2485, 0.3678], ["Ge", 0.7502, 0.0024, 0.3684], ["Ge", 0.4999, 0.7436, 0.3682], ["Ge", 0.754, 0.5071, 0.3677], ["Ge", 0.125, 0.125, 0.3217], ["Ge", 0.375, 0.375, 0.3217], ["Ge", 0.125, 0.625, 0.3217], ["Ge", 0.375, 0.875, 0.3217], ["Ge", 0.625, 0.125, 0.3217], ["Ge", 0.875, 0.375, 0.3217], ["Ge", 0.625, 0.625, 0.3217], ["Ge", 0.875, 0.875, 0.3217], ["Ge", 0.0, 0.0, 0.2758], ["Ge", 0.25, 0.25, 0.2758], ["Ge", 0.0, 0.5, 0.2758], ["Ge", 0.25, 0.75, 0.2758], ["Ge", 0.5, 0.0, 0.2758], ["Ge", 0.75, 0.25, 0.2758], ["Ge", 0.5, 0.5, 0.2758], ["Ge", 0.75, 0.75, 0.2758], ["Ge", 0.125, 0.375, 0.2298], ["Ge", 0.375, 0.125, 0.2298], ["Ge", 0.125, 0.875, 0.2298], ["Ge", 0.375, 0.625, 0.2298], ["Ge", 0.625, 0.375, 0.2298], ["Ge", 0.875, 0.125, 0.2298], ["Ge", 0.625, 0.875, 0.2298], ["Ge", 0.875, 0.625, 0.2298], ["Ge", 0.0, 0.25, 0.1838], ["Ge", 0.25, 0.0, 0.1838], ["Ge", 0.0, 0.75, 0.1838], ["Ge", 0.25, 0.5, 0.1838], ["Ge", 0.5, 0.25, 0.1838], ["Ge", 0.75, 0.0, 0.1838], ["Ge", 0.5, 0.75, 0.1838], ["Ge", 0.75, 0.5, 0.1838], ["Ge", 0.125, 0.125, 0.1379], ["Ge", 0.375, 0.375, 0.1379], ["Ge", 0.125, 0.625, 0.1379], ["Ge", 0.375, 0.875, 0.1379], ["Ge", 0.625, 0.125, 0.1379], ["Ge", 0.875, 0.375, 0.1379], ["Ge", 0.625, 0.625, 0.1379], ["Ge", 0.875, 0.875, 0.1379], ["Ge", 0.0027, 0.9984, 0.0931], ["Ge", 0.2489, 0.2511, 0.091], ["Ge", 0.002, 0.4968, 0.0931], ["Ge", 0.2512, 0.7479, 0.0897], ["Ge", 0.4949, 0.0076, 0.0904], ["Ge", 0.7428, 0.2514, 0.0896], ["Ge", 0.497, 0.5013, 0.0862], ["Ge", 0.7458, 0.7536, 0.095], ["Ge", 0.117, 0.3686, 0.0445], ["Ge", 0.3681, 0.1301, 0.0411], ["Ge", 0.1249, 0.8748, 0.0459], ["Ge", 0.3665, 0.6282, 0.0362], ["Ge", 0.6232, 0.3733, 0.0368], ["Ge", 0.8718, 0.1189, 0.049], ["Ge", 0.6234, 0.8787, 0.0486], ["Ge", 0.8775, 0.6307, 0.0538], ["Ge", 0.009, 0.2164, 0.0015], ["Ge", 0.2262, 0.0133, 0.9982], ["Ge", 0.9779, 0.7643, 0.0049], ["Ge", 0.2342, 0.4843, 0.9937], ["Ge", 0.4615, 0.2771, 0.9902], ["Ge", 0.7724, 0.9728, 0.0035], ["Ge", 0.5305, 0.7435, 0.9981], ["Ge", 0.7548, 0.5256, 0.0039], ["Sc", 0.4568, 0.9467, 0.8126], ["Sc", 0.9112, 0.663, 0.6164], ["O", 0.1281, 0.7126, 0.7662], ["O", 0.6043, 0.5648, 0.8129], ["Hf", 0.0504, 0.2726, 0.8908], ["Sc", 0.1717, 0.7371, 0.5668], ["O", 0.0273, 0.8788, 0.8395], ["O", 0.5987, 0.6103, 0.7301], ["O", 0.3668, 0.3047, 0.7788], ["Hf", 0.0123, 0.3141, 0.65], ["O", 0.7322, 0.8434, 0.8898], ["O", 0.5773, 0.9925, 0.5037], ["O", 0.152, 0.2294, 0.7553], ["O", 0.7314, 0.7927, 0.7174], ["O", 0.2775, 0.977, 0.9472], ["O", 0.3751, 0.8766, 0.4783], ["Sc", 0.6108, 0.9509, 0.9105], ["Hf", 0.8712, 0.9958, 0.6253], ["O", 0.6909, 0.746, 0.5132], ["O", 0.6292, 0.5768, 0.8943], ["O", 0.5551, 0.7342, 0.579], ["O", 0.6936, 0.997, 0.6485], ["O", 0.426, 0.8164, 0.6711], ["Hf", 0.5313, 0.2079, 0.8717], ["Hf", 0.0045, 0.5702, 0.9142], ["O", 0.7527, 0.3654, 0.5609], ["Hf", 0.7036, 0.9684, 0.7128], ["Sc", 0.7854, 0.3622, 0.7397], ["O", 0.6967, 0.1341, 0.7444], ["O", 0.9135, 0.8325, 0.6153], ["O", 0.3577, 0.3929, 0.9758], ["O", 0.0897, 0.0092, 0.7705], ["O", 0.2016, 0.2259, 0.503], ["Sc", 0.0428, 0.5817, 0.7263], ["Sc", 0.736, 0.3296, 0.6293], ["O", 0.8305, 0.5435, 0.9547], ["O", 0.2012, 0.6329, 0.6884], ["O", 0.4654, 0.2354, 0.9346], ["O", 0.1065, 0.1657, 0.6678], ["O", 0.9504, 0.418, 0.8878], ["O", 0.5812, 0.3546, 0.7425], ["Sc", 0.6398, 0.8962, 0.5499], ["Hf", 0.2099, 0.5365, 0.6353], ["Sc", 0.2467, 0.3699, 0.7314], ["Sc", 0.7912, 0.1838, 0.918], ["O", 0.5545, 0.1455, 0.8069], ["O", 0.3569, 0.0819, 0.6479], ["O", 0.9442, 0.2441, 0.9503], ["O", 0.6753, 0.2317, 0.5029], ["Hf", 0.6605, 0.5959, 0.5715], ["O", 0.079, 0.6141, 0.598], ["O", 0.1976, 0.7267, 0.5055], ["Hf", 0.8596, 0.8099, 0.8465], ["Sc", 0.7272, 0.6874, 0.9268], ["O", 0.7804, 0.0028, 0.5667], ["O", 0.8573, 0.8515, 0.9814], ["O", 0.3683, 0.5985, 0.8036], ["Sc", 0.7942, 0.1741, 0.5542], ["O", 0.3912, 0.4962, 0.7243], ["O", 0.1593, 0.4752, 0.9436], ["O", 0.3353, 0.8344, 0.7602], ["O", 0.1071, 0.432, 0.6877], ["Sc", 0.305, 0.357, 0.9072], ["O", 0.3634, 0.441, 0.6399], ["O", 0.8762, 0.6729, 0.888], ["O", 0.0426, 0.6867, 0.9634], ["O", 0.5064, 0.955, 0.592], ["O", 0.5875, 0.4458, 0.6037], ["Hf", 0.2631, 0.1682, 0.8006], ["Hf", 0.5661, 0.3268, 0.5515], ["O", 0.9602, 0.2515, 0.5436], ["O", 0.5551, 0.8053, 0.9459], ["O", 0.2236, 0.1481, 0.5874], ["O", 0.9126, 0.1554, 0.7796], ["Hf", 0.5113, 0.1885, 0.74], ["O", 0.7852, 0.7281, 0.8002], ["O", 0.4694, 0.0214, 0.8796], ["Hf", 0.5118, 0.4172, 0.6802], ["O", 0.0917, 0.0897, 0.9897], ["O", 0.7304, 0.6356, 0.6313], ["O", 0.7563, 0.3246, 0.8083], ["O", 0.3824, 0.2768, 0.6939], ["O", 0.7152, 0.0457, 0.9564], ["O", 0.0551, 0.0125, 0.5044], ["O", 0.5278, 0.0407, 0.6981], ["Hf", 0.7604, 0.6169, 0.6967], ["O", 0.1952, 0.2244, 0.9248], ["O", 0.8613, 0.5158, 0.7422], ["O", 0.516, 0.7865, 0.8313], ["Hf", 0.3637, 0.9459, 0.7089], ["Sc", 0.2839, 0.0695, 0.8926], ["Hf", 0.4137, 0.805, 0.6093], ["Hf", 0.6901, 0.4398, 0.8553], ["O", 0.6841, 0.3129, 0.9007], ["O", 0.8739, 0.8734, 0.4775], ["O", 0.1764, 0.4965, 0.7695], ["O", 0.7085, 0.4402, 0.682], ["O", 0.2504, 0.8808, 0.5948], ["O", 0.1068, 0.6254, 0.866], ["O", 0.1293, 0.1419, 0.8489], ["O", 0.0324, 0.0346, 0.5967], ["Sc", 0.2925, 0.6544, 0.7435], ["Hf", 0.6275, 0.7357, 0.7756], ["O", 0.5861, 0.9118, 0.7649], ["O", 0.9334, 0.6473, 0.6805], ["O", 0.3484, 0.5206, 0.8812], ["O", 0.5323, 0.373, 0.8436], ["O", 0.1996, 0.949, 0.6903], ["Sc", 0.4822, 0.4589, 0.7811], ["Hf", 0.0122, 0.1249, 0.7253], ["O", 0.8212, 0.9785, 0.8201], ["O", 0.1597, 0.3633, 0.6122], ["O", 0.6463, 0.6368, 0.9887], ["O", 0.9188, 0.2781, 0.7054], ["Hf", 0.0957, 0.1428, 0.543], ["Hf", 0.7431, 0.1413, 0.8085], ["Sc", 0.4833, 0.6265, 0.8582], ["O", 0.5686, 0.4944, 0.5175], ["O", 0.9103, 0.1627, 0.8702], ["Hf", 0.9903, 0.0491, 0.8245], ["O", 0.1756, 0.3722, 0.8575], ["O", 0.6434, 0.1949, 0.5886], ["O", 0.8615, 0.1964, 0.6215], ["O", 0.3722, 0.0738, 0.7593], ["Hf", 0.5416, 0.0938, 0.6315], ["O", 0.4075, 0.3558, 0.4857], ["O", 0.5865, 0.2532, 0.6654], ["Hf", 0.2163, 0.5293, 0.8343], ["Sc", 0.1686, 0.863, 0.7931], ["O", 0.6815, 0.1012, 0.874], ["O", 0.3068, 0.6587, 0.598], ["Hf", 0.3095, 0.2645, 0.6278], ["O", 0.8335, 0.5922, 0.5569], ["Hf", 0.9152, 0.4346, 0.5509], ["O", 0.2824, 0.9844, 0.8305], ["O", 0.9119, 0.4303, 0.6174], ["O", 0.8603, 0.3887, 0.4777], ["Hf", 0.1854, 0.0172, 0.6308], ["O", 0.3526, 0.2151, 0.86], ["O", 0.8882, 0.0142, 0.6956], ["O", 0.0378, 0.5009, 0.5099], ["O", 0.4357, 0.253, 0.5854]]}, "definitions": "The barrier for holes is the channel's valence edge less the insulator's, and that for electrons is the insulator's conduction edge less the channel's. By our own rule, the glass's valence edge passes over one filled level for every 20 anions, which in oxides usually puts it 0.2 to 0.7 eV under the highest, and with nitrogen can put it further. Its conduction edge passes over up to as many empty levels that are spread over fewer than ten atoms.", "run_times": ["r²SCAN and HSE06 on the channel's crystal in our DFT code (8 atoms): 44 s on 16 vCPUs (Intel Xeon).", "melt, quench and vibrations of the glass with PET-MAD, 6 runs (98 atoms): 1,134 to 1,281 s each on 4 vCPUs (Intel Xeon).", "r²SCAN relaxation of the glass in our DFT code, 6 runs (98 atoms): 154 to 332 s each on 16 vCPUs (AMD EPYC, Intel Xeon).", "levels of the glass in our DFT code, once with HSE06 and twice with dielectric-dependent PBE0, 6 runs (98 atoms): 350 to 711 s each on 16 vCPUs (AMD EPYC, Intel Xeon).", "melt and quench of the insulator on the channel with PET-MAD, 10 runs (230 atoms): 973 to 1,618 s each on 16 vCPUs (AMD EPYC).", "r²SCAN relaxation of the stack in our DFT code, 10 runs (230 atoms): 414 to 896 s each on 16 vCPUs (AMD EPYC, Intel Xeon)."]}